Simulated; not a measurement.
{"formula": "Ca2BiInO6", "space_group": "P2_1/c", "property": "elastic stiffness", "method": {"name": "r²SCAN, from the stresses under strains of about 1% with the atoms relaxed, at 0 K", "program": "dft", "known_error": "In our tests of r²SCAN on semiconductors and insulators without moments, the bulk modulus was typically 6% from the measured one (167 crystals), and the shear modulus 4%, mostly too high (57)."}, "notes": ["The constants are the independent ones, in Voigt's notation, with x along a and y in the plane of a and b.", "The first three moduli are a polycrystal's, as Hill's means of Reuss's and Voigt's bounds, and they give the sound speeds and the Debye temperature. The hydrostatic bulk modulus is a single crystal's, in the limit of zero pressure. The minimum conductivity is Cahill's estimate of what vibrations alone would carry in the same solid fully disordered, at high temperature, and isn't the crystal's.", "An elastically stable crystal can still have unstable vibrations.", "The values leave out spin–orbit coupling.", "The remaining notes are on the crystal's structure and ground state.", "The gap of an oxide of Zn, Cd, In or tetravalent Sn in r²SCAN is often half the real one."], "structure": {"cell": {"a": 5.609, "b": 5.832, "c": 9.799, "beta": 124.58}, "sites": [["Ca", "4e", 0.2692, 0.0585, 0.752], ["Bi", "2a", 0, 0, 0], ["In", "2d", 0.5, 0, 0.5], ["O", "4e", 0.1275, 0.0522, 0.246], ["O", "4e", 0.2544, 0.7022, 0.0651], ["O", "4e", 0.3628, 0.1935, 0.0591]], "relaxed_in": "r²SCAN", "starting_structure": "a calculated one from the Alexandria database"}, "values": {"bulk_modulus_GPa": 140, "shear_modulus_GPa": 67.2, "young_modulus_GPa": 174, "poisson_ratio": 0.29, "elastically_stable": true, "elastic_constants_GPa": {"C11": 217, "C12": 104, "C13": 87.3, "C22": 262, "C23": 91.9, "C33": 217, "C44": 75.9, "C55": 56.0, "C66": 68.8, "C15": -0.5, "C25": -0.5, "C35": 2.8, "C46": 0.3}, "density_g_per_cm3": 6.29, "hydrostatic_bulk_modulus_GPa": 139, "bulk_modulus_bounds_GPa": [139, 140], "shear_modulus_bounds_GPa": [66.7, 67.7], "universal_anisotropy_index": 0.09, "bulk_over_shear_modulus": 2.08, "young_moduli_along_x_y_z_GPa": [162, 198, 170], "linear_compressibilities_along_x_y_z_per_TPa": [2.62, 1.79, 2.8], "longitudinal_sound_speed_km_per_s": 6.03, "transverse_sound_speed_km_per_s": 3.27, "mean_sound_speed_km_per_s": 3.65, "debye_temperature_K": 459, "minimum_lattice_thermal_conductivity_W_per_m_K": 1.3}, "ground_state": {"method": "r²SCAN", "program": "dft", "energy_above_hull_meV_per_atom": 0, "magnetic_order": "none"}, "run_times": {"this_property": ["r²SCAN relaxation in a fixed cell for the elastic constants, 9 runs (20 atoms, 72 k-points): from 10 s (2 steps) to 21 s (4 steps) on 16 vCPUs (AMD EPYC), summing to 2.5 min."]}}